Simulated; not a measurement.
{"formula": "Cu2ZnSiSe2S2", "space_group": "Fmm2", "property": "surface energy and band edges", "of": {"face": "(1 1 1)", "terminations": ["half a plane of Zn, with S at 0.72 Å beneath it as cut", "half a plane of Zn, with Se at 0.64 Å beneath it as cut"]}, "method": {"name": "r²SCAN on a slab, with HSE06 for the band edges that are marked so", "program": "dft", "known_error": "In our tests on ten faces, ionisation energies were on average 0.4 eV off in HSE06 and 0.8 in r²SCAN, and up to 1.1 and 1.7 too low (MgO), and seven faces' affinities 0.3 and 0.4 eV off on average, and up to 0.9 and 1.2; the surface energy is untested."}, "notes": ["The cut leaves half of one plane on each side, and a face that ends in a whole plane can have very different values.", "The cut breaks 3.1 Cu–S (2.27 Å), 3.1 Cu–Se (2.41 Å), 3.1 Zn–S (2.39 Å) and 3.1 Zn–Se (2.45 Å) bonds per nm², for the two new faces together.", "The slab's two sides differ, so its energy and stress are their means, and any pair of numbers is in the order of the terminations.", "The slab is bare and stoichiometric. A learned potential (PET-OMat) chose its cut and starting positions, from which r²SCAN relaxed it, with its middle held. A reconstruction may have been missed.", "The remaining notes are on the crystal's structure and ground state.", "r²SCAN puts Cu's and Ag's filled d levels too high, so such a compound's gap is typically 0.6 to 1.1 eV too narrow, and can close."], "caution": "Some of these results are doubtful; see the notes after them.", "values": {"mean_surface_energy_J_per_m2": 0.52, "ionisation_energy_eV": [5.37, 4.72], "electron_affinity_eV": [4.16, 3.5], "ionisation_energy_hse06_eV": [5.97, 5.22], "electron_affinity_hse06_eV": [3.98, 3.23], "mean_tensile_surface_stress_averaged_over_directions_N_per_m": 0.0, "outer_atoms_move_out_from_slab_middle_A": [{"Zn": -1.62}, {"Zn": -0.76}]}, "structure": {"cell": {"a": 7.535, "b": 7.652, "c": 10.792}, "sites": [["Cu", "8b", 0.25, 0.25, 0], ["Zn", "4a", 0, 0, 0.2303], ["Si", "4a", 0, 0, 0.7315], ["Se", "8c", 0, 0.2376, 0.8604], ["S", "8d", 0.232, 0, 0.6124]], "relaxed_in": "r²SCAN", "starting_structure": "a calculated one from the Open Quantum Materials Database", "slab": {"atoms": 80, "thickness_A": 24.0, "surface_cell": {"a": 6.58, "b": 10.09, "gamma": 103.0}}}, "ground_state": {"method": "r²SCAN", "program": "dft", "energy_above_hull_meV_per_atom": 14, "magnetic_order": "none"}, "notes_on_the_results": {"notes": ["Relaxing moves Zn atoms by up to 1.8 Å, so the values are of a face that has rearranged, and may no longer end as it was cut."]}, "run_times": {"this_property": ["The learned potential PET-OMat, first guess at the structure, which DFT may not use (8 atoms): 9 s on 4 vCPUs (AMD EPYC).", "The learned potential PET-OMat, screening and relaxations of candidate slabs, 4 runs (at most 128 atoms): from 57 s (1 face) to 4.2 min (13 faces) on 16 vCPUs, summing to 7.5 min.", "r²SCAN single point, 7 runs: from 19 s (32 atoms, 16 k-points, cell with vacuum) to 7.2 min (80 atoms, 54 k-points, cell with vacuum) on 16 vCPUs (AMD EPYC), summing to 13 min.", "r²SCAN single point, 4 runs: from 19 s (8 atoms, 80 k-points) to 68 s (24 atoms, 16 k-points, cell with vacuum) on 4 vCPUs (AMD EPYC), summing to 2.5 min.", "r²SCAN relaxation in a fixed cell, 4 runs (6 k-points, cell with vacuum): from 24 s (32 atoms, 6 steps) to 96 s (80 atoms, 6 steps) on 16 vCPUs (AMD EPYC), summing to 3.3 min.", "r²SCAN single point, 12 runs: from 17 s (32 atoms, 8 k-points, cell with vacuum) to 6.5 min (96 atoms, 36 k-points, cell with vacuum) on 16 vCPUs (AMD EPYC), summing to 16 min.", "r²SCAN single point, 5 runs: from 7 s (8 atoms, 72 k-points) to 29 s (8 atoms, 216 k-points) on 4 vCPUs (AMD EPYC), summing to 80 s.", "r²SCAN single point with band energies, 3 runs (cell with vacuum): from 60 s (40 atoms, 16 k-points, bands at 20 k-points) to 2.8 min (80 atoms, 8 k-points, bands at 17 k-points) on 16 vCPUs (AMD EPYC), summing to 5.2 min.", "HSE06 single point with band energies (8 atoms, 5×5×5 k-mesh, bands at 3 k-points): 40 s on 16 vCPUs (AMD EPYC).", "r²SCAN single point with band energies, 2 runs (8 atoms, bands at 1 k-point): 12 s (4×4×4 k-mesh) and 18 s (5×5×5 k-mesh) on 4 vCPUs (AMD EPYC).", "HSE06 single point, 3 runs (cell with vacuum): from 22 s (24 atoms, 4 k-points) to 98 s (48 atoms, 4 k-points) on 16 vCPUs (AMD EPYC), summing to 3.3 min.", "r²SCAN relaxation in a fixed cell, 2 runs (9 k-points, cell with vacuum): 24 s (24 atoms, 5 steps) and 42 s (40 atoms, 6 steps) on 16 vCPUs (AMD EPYC).", "Together these used 14 vCPU-hours.", "These runs were for 6 cuts of its faces together."]}}